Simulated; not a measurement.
{"formula": "TiVSe4", "space_group": "C2/m", "property": "orbital make-up of the electronic states", "method": {"name": "r²SCAN+rVV10, with Löwdin's projections of the states", "program": "our DFT code", "known_error": "In our tests on 61 crystals, our DFT code and VASP agreed within 0.05 eV on a centre and 1 point on a share nine times in ten, but another choice of orbitals often changes a share by 10 to 60% of itself, and typically moves a centre by 0.1 eV, or by 0.3 for an early metal's d and 0.7 for a metal's p."}, "notes": ["Our DFT code projects the states on free atoms' orbitals, made orthogonal by Löwdin's method, and our own script averages over energy, so counts and shares are approximate.", "A shell's centre is the mean energy of the middle 80% of its filled states, over all its element's atoms, and its marks are the means around their 10% and 90% points. Its count includes its share of the bonds, so a formally empty shell has one too.", "Energies are from the Fermi level, and states are counted down to −17 eV. A shell may have gaps between its marks, so its centre is a mean and needn't be a level. Weight in a distant band can pull a mark far out, and the centre too.", "Densities of states are of both spins, and are converged to about 5%, except beside narrow peaks and in dips. Those at the Fermi level are averaged over about 0.1 eV, so beside a steep edge they take in its tail.", "The rest of the states lies in shells that aren't named, such as most elements' outer s, or in no orbital, as between the atoms. Most metals' empty p shells aren't projected on, so their neighbours' counts and shares take in part of that weight.", "These states are calculated without spin–orbit coupling, which would split Se 4p.", "The remaining notes are on the crystal's structure and ground state.", "Without a U, r²SCAN+rVV10 can turn an insulating sulfide or selenide with moments into a metal, as r²SCAN did GaV₄S₈ in our tests, though most such metals had no gap in HSE06 either.", "r²SCAN+rVV10 can give a metal moments that are too large, or that the real one lacks, and can choose the wrong order."], "caution": "The crystal's structure or ground state is in some doubt; see the notes after the results.", "values": {"filled_shells": {"Ti 3d": {"electrons_per_atom": 2.7, "centre_eV": -2.76, "lower_mark_eV": null, "upper_mark_eV": -1.0}, "V 3d": {"electrons_per_atom": 3.7, "centre_eV": -2.19, "lower_mark_eV": -5.3, "upper_mark_eV": -0.3}, "Se 4p": {"electrons_per_atom": 4.4, "centre_eV": -2.92, "lower_mark_eV": -4.8, "upper_mark_eV": -1.1}}, "states_at_the_fermi_level_per_eV_per_atom": 0.27, "mean_states_per_eV_per_atom_in_ranges_from_the_fermi_level": {"−1.5 to 0 eV": 0.53, "−0.3 to 0 eV": 0.42, "0 to 0.3 eV": 0.33, "0 to 1.5 eV": 0.58}, "shares_at_the_fermi_level_percent": {"Se 4p": 47, "V 3d": 38, "Ti 3d": 13, "the rest": 3}, "states_at_the_fermi_level_per_eV_per_atom_of_its_element": {"Ti 3d": 0.2, "V 3d": 0.61, "Se 4p": 0.19}}, "structure": {"cell": {"a": 13.585, "b": 3.466, "c": 6.025, "beta": 116.16}, "sites": [["Ti", "2a", 0, 0, 0], ["V", "2d", 0, 0.5, 0.5], ["Se", "4i", 0.1249, 0, 0.462], ["Se", "4i", 0.3734, 0, 0.0411]], "relaxed_in": "r²SCAN+rVV10", "starting_structure": "a calculated one from the Alexandria database"}, "ground_state": {"method": "r²SCAN+rVV10", "program": "our DFT code", "energy_above_hull_meV_per_atom": 12, "magnetic_order": "ferromagnetic", "kind_of_order_is_decided_in_this_method": false}, "notes_on_the_results": {"notes": ["Part of Ti 3d lies far down, among the s bands, which pull its lower mark down to −7.2 eV, so that isn't given as a value.", "Within 1.5 eV of the Fermi level the density of states, per eV and atom and averaged over about 0.1 eV, is highest (0.87) at the upper end of that range. Within 1.5 eV of the Fermi level it is lowest (0.25) at +0.05 eV.", "The remaining notes are on the crystal's structure and ground state.", "The magnetic order is undecided, since the lowest states are too close to rank with confidence."]}, "run_times": {"this_property": ["Our DFT code, r²SCAN+rVV10 single point with density of states (6 atoms, 847 k-points, 4,800-point k-mesh for the density of states, spin-polarised): 95 s on 16 vCPUs (AMD EPYC)."]}}